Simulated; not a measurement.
{"formula": "Mn3CrO6", "space_group": "R-3", "property": "surface energy and band edges", "of": {"face": "(0 1 -1 2)", "termination": "O, with O at 0.09 Å and Mn at 0.27 Å beneath it as cut"}, "method": {"name": "r²SCAN+U (U = 1.7 eV on Mn and 1 eV on Cr) on a slab, with HSE06 for the band edges that are marked so", "program": "dft", "known_error": "Magnets with a gap are untested, and on ten faces of other crystals ionisation energies were on average 0.8 eV too low in r²SCAN and 0.4 eV off in HSE06, and up to 1.7 and 1.1 too low. No slab in those tests had a U."}, "notes": ["The slab was started in the crystal's magnetic order, and no other was tried at the face.", "The band edges are the crystal's own, and leave out the face's states in the gap.", "The moments are sizes, for each element's outermost atoms, however deep those lie. Each is within a sphere whose radius is about 0.4 of its atom's shortest bond, so a change in that bond at the face changes the value by that alone.", "The cut breaks 19.6 Mn–O (1.92 to 2.28 Å) bonds per nm², for the two new faces together.", "The slab is bare and stoichiometric. A learned potential (PET-OMat) chose its cut and starting positions, from which r²SCAN+U relaxed it, with its middle held. A reconstruction may have been missed.", "The remaining notes are on the crystal's structure and ground state.", "In our tests on oxides, the gap in r²SCAN with a U missed measured ones by 0.5 eV on average, and was about as often too wide as too narrow.", "r²SCAN+U can choose the wrong magnetic order, or give one to a crystal that really has none."], "caution": "Some of these results are doubtful; see the notes after them.", "values": {"surface_energy_J_per_m2": 1.3, "ionisation_energy_eV": 5.47, "electron_affinity_eV": 4.77, "ionisation_energy_hse06_eV": 6.35, "electron_affinity_hse06_eV": 4.25, "gap_at_face_eV": 0.58, "filled_surface_states_above_valence_top_eV": 0.12, "tensile_surface_stress_averaged_over_directions_N_per_m": -0.5, "outer_atoms_move_out_from_slab_middle_A": {"O": -0.12}, "moment_within_spheres_of_topmost_atoms_μB": {"Mn": 3.23, "Cr": 2.33}, "their_moment_within_spheres_in_the_crystal_μB": {"Mn": 3.44, "Cr": 2.4}}, "structure": {"cell": {"a": 8.611, "c": 9.589}, "sites": [["Mn", "18f", 0.0376, 0.2796, 0.2011], ["Cr", "3a", 0, 0, 0], ["Cr", "3b", 0, 0, 0.5], ["O", "18f", 0.0028, 0.1983, 0.3929], ["O", "18f", 0.0035, 0.1804, 0.873]], "relaxed_in": "r²SCAN+U (U = 1.7 eV on Mn and 1 eV on Cr)", "starting_structure": "a calculated one from the Open Quantum Materials Database", "slab": {"atoms": 100, "thickness_A": 20.2, "surface_cell": {"a": 5.91, "b": 8.61, "gamma": 90.0}}}, "ground_state": {"method": "r²SCAN+U", "program": "dft", "energy_above_hull_meV_per_atom": 67, "magnetic_order": "ferromagnetic"}, "notes_on_the_results": {"notes": ["In HSE06 the crystal and the slab may have their open shells in different states, so its band edges are less sure.", "In the slab's middle, the orbitals that have a U started from the crystal's own filling. Near its faces they went on from a thinner slab's, which had started from that too. The free atoms were slightly shaken. Some or all of the outer Mn ions ended in another filling than the crystal's. The outer ions' other fillings weren't searched, and one may lie lower.", "The remaining notes are on the crystal's structure and ground state.", "The crystal lies 67 meV per atom above another structure of this formula, one from our own calculations in space group Ia-3."]}, "run_times": {"this_property": ["The learned potential PET-OMat, first guess at the structure, which DFT may not use (20 atoms): 11 s on 4 vCPUs (AMD EPYC).", "The learned potential PET-OMat, screening and relaxations of candidate slabs, 5 runs: from 66 s (at most 96 atoms, 1 face) to 6.6 min (at most 200 atoms, 5 faces) on 16 vCPUs, summing to 16 min.", "r²SCAN+U single point, 22 runs (spin-polarised): from 18 s (20 atoms, 160 k-points) to 34 min (100 atoms, 70 k-points, cell with vacuum) on 16 vCPUs, summing to 2.3 h.", "r²SCAN+U single point, 2 runs (120 atoms, 50 k-points, spin-polarised, cell with vacuum): 32 to 39 min each on 32 vCPUs (Intel Xeon).", "r²SCAN+U relaxation in a fixed cell, 10 runs (spin-polarised): from 49 s (20 atoms, 195 k-points, 5 steps) to 11 min (20 atoms, 1,200 k-points, 6 steps) on 16 vCPUs, summing to 53 min.", "r²SCAN+U relaxation in a fixed cell (120 atoms, 21 k-points, spin-polarised, cell with vacuum, 7 steps): 9.5 min on 32 vCPUs (Intel Xeon).", "HSE06 single point with band energies (20 atoms, 54 k-points, bands at 4 k-points, spin-polarised): 89 s on 16 vCPUs (Intel Xeon).", "r²SCAN+U single point with band energies (20 atoms, 54 k-points, bands at 1 k-point, spin-polarised): 22 s on 4 vCPUs (Intel Xeon).", "r²SCAN+U single point with band energies, 3 runs (spin-polarised): from 8 s (20 atoms, 108 k-points, bands at 1 k-point) to 19 min (100 atoms, 20 k-points, bands at 29 k-points, cell with vacuum) on 16 vCPUs, summing to 32 min.", "HSE06 single point, with its SCF unconverged (80 atoms, 8 k-points, spin-polarised, cell with vacuum): 16 min on 32 vCPUs (AMD EPYC).", "HSE06 single point, unfinished (80 atoms, 8 k-points, spin-polarised, cell with vacuum): 5.0 h on 32 vCPUs (AMD EPYC).", "HSE06 single point, 2 runs (60 atoms, 6 k-points, spin-polarised, cell with vacuum): 63 min to 8.1 h each on 16 vCPUs (Intel Xeon).", "Together these used 422 vCPU-hours.", "These runs were for 5 cuts of its faces together."]}}